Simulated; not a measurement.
{"step": "RhO(acac)* → Rh(acac)* + O*", "abbreviations": {"acac": "acetylacetonate, C5H7O2"}, "face": "Rh(211)", "about": "Part of a network of reactions for the thermal atomic layer deposition of Rh on itself. The slab was cut from the crystal at rev-vdW-DF2's lattice (a = 3.811 Å), and is 8.4 Å thick, with its lowest 50% of atoms held. It has (111) terraces three atoms wide, between (100) steps. In rev-vdW-DF2's tests of this slab with Cl, CO and an adatom, a finer k-mesh than the energies' moved an energy of adsorption by up to 0.02 eV (1.3%), a wider cell (where the site was the same) by 0.006 eV (0.4%), and more held layers by 0.03 eV (1.7%), where the percentages are of those energies' mean size. The clean slab has no moment in rev-vdW-DF2, but r²SCAN+rVV10 has a magnetic state that is 2 meV an atom lower, which isn't used.", "method": "Plane-wave PAW DFT in our DFT code. rev-vdW-DF2 made the structures and vibrations, from starts that learned potentials proposed, and r²SCAN+rVV10, optB88-vdW and RPBE are single points on those structures. optB88-vdW is close kin to rev-vdW-DF2, so their agreement shows little, and RPBE has no dispersion, so it binds large fragments too weakly. A star marks what is adsorbed. Each fragment is alone in its cell on a clean face, where a film that grows is crowded and rough. Energies are electronic, with no zero-point energy unless they say so. The slab is Rh72, with its lowest 36 atoms held, in a cell of 1.07 nm² by 25 Å, with a dipole correction. Its k-mesh is 2×2 shifted for structures and 3×3 for energies, which are extrapolated from a Gaussian smearing of 0.2 eV. Each energy had a search for lower electronic states. rev-vdW-DF2's also tested for a magnet, and the other methods have spin only where it found one. Wavenumbers are with the slab held still, so by the reduced mass the stretch of a bond to one of its atoms is too low, by up to about half where that atom is much the lighter. Reactants and products are each at their lowest found, and apart, from runs that aren't among those timed here. Atoms count as bonded within 1.22 times the sum of their covalent radii plus 0.1 Å, and hollows of different stacking aren't told apart.", "search": "The learned potential PET-MAD began 18 scans and 40 guesses with the bonds half made, and refined the lowest, which it also tried at 24 other places. Another learned potential climbed from 32 copies of the lowest tops. A second search began from a low pose of RhO(acac)* that DFT had relaxed. DFT tried 3 of the lowest paths, and a lower one may exist. Moves between sites and conformers are taken to be faster than the step. One calculator jumped between all these structures, which is the likely cause of any warning on its trajectory's energy.", "known_errors": ["Against 15 barriers of small molecules on Ru, Rh, Ir and NiAl, derived from measurements (three are those of functionals that match molecular beams, one of them RPBE), the mean absolute error was 0.41 eV (46% of the mean size) in rev-vdW-DF2, 0.50 (55%) in r²SCAN+rVV10, 0.35 (39%) in optB88-vdW and 0.16 (18%) in RPBE. On average rev-vdW-DF2 put the 7 from the gas 0.56 eV (77%) too low, the 5 splittings on the surface 0.29 eV (31%) too low and the 3 recombinations 0.28 eV (22%) too high. In rev-vdW-DF2, 29 differences between them of over 0.2 eV (0.87 on average) were 58% off, and 86% had the right sign. So rev-vdW-DF2 missed our pass mark (0.2 eV and 25%, with differences under 50% off and 85% right in sign). RPBE met it. Trends between faces are barely tested. No measured case had a halogen, a precursor or a large ligand, or was on Mo or a silicide.", "In all 26 whole reactions that were checked against tabulated enthalpies (of metal halides, carbonyls and RuO₄), all four methods put the way from the gaseous precursor to the film too far uphill, by a mean 1.6 to 1.9 eV a molecule (47% to 57% of the mean size). Their spread doesn't show this error, and how it's shared among the steps is unknown.", "A random 162 steps were searched again on PET-MAD alone, about three times as hard and from another seed. In rev-vdW-DF2 its top was over 0.1 eV lower (about 14% of a typical barrier) in 24, and that much higher in 11. Only 10 of the lower ones were converged saddles that lead to the products, and those were at most 0.5 eV lower.", "As a test of the program alone, VASP made r²SCAN+rVV10 single points on the same structures for 1099 steps of smaller fragments without spin. Its barriers differed from our DFT code's by a mean 0.004 eV (0.6% of their mean size), and by at most 0.03."], "outcome": "The top is a saddle that was converged on DFT's forces, with a negative curvature along its mode. DFT relaxations from its two sides gave the structures before and after it. Those could stop at 0.05 eV/Å, so either may be a shelf and no true minimum.", "top_above_the_reactants_eV": {"rev-vdW-DF2": 0.48, "r²SCAN+rVV10": 0.54, "optB88-vdW": 0.44, "RPBE": 0.35, "range": "0.19 eV, 42% of their mean size (0.10 eV without RPBE)"}, "reaction_energy_eV": {"rev-vdW-DF2": -0.03, "r²SCAN+rVV10": 0.02, "optB88-vdW": -0.03, "RPBE": -0.2, "range": "0.22 eV, of values near zero (0.05 eV without RPBE)", "signs": "too near zero to tell"}, "rates": {"about": "By transition-state theory, at kT/h over the highest in free energy of the top and the two sides, with no tunnelling, diffusion or count of equivalent paths. Where two fragments meet, a constant is per site, and is to be multiplied by both coverages. The adsorbate's atoms vibrate harmonically on a rigid slab, with imaginary modes and those under 50 cm⁻¹ raised to that, which understates the entropy of what is loosely bound.", "°C": [200, 300, 400], "forward": {"rev-vdW-DF2_zero_point_change_to_the_top_eV": -0.01, "rev-vdW-DF2_prefactor_over_the_top_at_300_°C_per_s": "5.9e+12", "log10_rate_constant_per_s": {"rev-vdW-DF2": [7.8, 8.7, 9.3], "r²SCAN+rVV10": [7.1, 8.1, 8.8], "optB88-vdW": [8.2, 9.0, 9.6], "RPBE": [9.1, 9.8, 10.3], "range": [2.0, 1.7, 1.5], "range_without_RPBE": [1.1, 0.9, 0.8]}}, "backward": {"rev-vdW-DF2_zero_point_change_to_the_top_eV": -0.03, "rev-vdW-DF2_prefactor_over_the_top_at_300_°C_per_s": "1.0e+13", "log10_rate_constant_per_s": {"rev-vdW-DF2": [7.9, 8.8, 9.5], "r²SCAN+rVV10": [7.7, 8.7, 9.4], "optB88-vdW": [8.3, 9.1, 9.7], "RPBE": [7.5, 8.5, 9.2], "range": [0.8, 0.6, 0.5], "range_without_RPBE": [0.6, 0.4, 0.3]}}}, "in_rev-vdW-DF2": {"apart": {"RhO(acac)*": "Rh to 5 Rh; C to 1 Rh (×2); O to 1 Rh (×2); O to 2 Rh", "Rh(acac)*": "Rh to 5 Rh; C to 1 Rh (×2); O to 1 Rh", "O*": "O to 2 Rh"}, "along_the_path": {"before": {"eV_against_the_top_on_the_structures_mesh": -0.48, "parting_Rh1–O16_Å": 2.0, "bonded": "Rh to 5 Rh; C to 1 Rh (×2); O to 1 Rh; O to 2 Rh"}, "top": {"eV_against_the_top_on_the_structures_mesh": 0.0, "parting_Rh1–O16_Å": 2.85, "bonded": "Rh to 5 Rh; C to 1 Rh (×2); O to 1 Rh; O to 2 Rh"}, "after": {"eV_against_the_top_on_the_structures_mesh": -0.21, "parting_Rh1–O16_Å": 3.3, "bonded": "Rh to 5 Rh; C to 1 Rh (×2); O to 1 Rh; O to 3 Rh"}}, "at_the_top": {"bonds_to_the_slab_Å": {"Rh1–Rh(s)": [2.57, 2.58, 2.62, 2.69, 2.7], "C6–Rh(s)": [2.31], "O7–Rh(s)": [2.01], "C8–Rh(s)": [2.2], "O16–Rh(s)": [1.93, 1.94]}, "own_bonds_Å": {"C2–C6": 1.51, "C6–O7": 1.32, "C6–C8": 1.45, "C8–C10": 1.45, "C10–C11": 1.51, "Rh1–O15": 2.1, "C10–O15": 1.27}, "bader_charge_e": -1.03, "bader_charges_e": {"Rh1": 0.26, "C2": 0.02, "C6": 0.63, "O7": -1.01, "C8": -0.11, "C10": 0.8, "C11": -0.01, "O15": -1.09, "O16": -0.75}, "work_function_eV": {"clean": 5.15, "with_it": 4.81}, "d_band_centre_of_the_bonded_atoms_when_clean_eV": -1.71, "largest_move_of_a_slab_atom_Å": 0.14, "wavenumbers_cm-1": "166i 56 68 81 94 103 105 129 143 156 170 180 256 297 328 367 379 388 477 515 520 578 609 811 861 883 965 984 988 995 1148 1180 1287 1333 1344 1376 1400 1410 1417 1423 1442 2919 2925 2972 2992 3028 3031 3043", "structure_Å": "Rh1 0.00 0.00 0.79; C2 3.40 5.08 2.56; H3 3.71 4.96 3.61; H4 4.31 5.22 1.95; H5 2.78 5.98 2.47; C6 2.68 3.83 2.13; O7 3.42 2.74 2.02; C8 1.23 3.80 2.22; H9 0.79 4.72 2.61; C10 0.33 2.66 2.25; C11 -1.12 2.92 2.54; H12 -1.76 2.37 1.83; H13 -1.38 3.99 2.51; H14 -1.34 2.52 3.54; O15 0.71 1.45 2.12; O16 -1.78 -2.16 1.33; Rh(s) -1.10 0.87 -1.38; Rh(s) 1.04 -0.89 -1.38; Rh(s) 1.35 1.66 -0.73; Rh(s) -0.35 -2.57 0.10; Rh(s) -2.47 -0.83 0.11; Rh(s) 1.63 4.20 0.10; Rh(s) 3.76 2.50 0.05"}}, "run_times": ["a search for a fragment's poses with the learned potential PET-MAD (88 atoms): 1,037 s on 16 vCPUs (AMD EPYC).", "a search for a step's saddles with the learned potential PET-MAD, 2 runs (88 atoms): 561 to 1,496 s each on 16 vCPUs (Intel Xeon).", "rev-vdW-DF2 search for a saddle and its ends in our DFT code, with the learned potential PET-MAD choosing the steps, 2 runs (88 atoms): 392 to 1,386 s each on 16 vCPUs (AMD EPYC, Intel Xeon).", "rev-vdW-DF2 relaxation of a slab in our DFT code (72 atoms): 34 s on 16 vCPUs (AMD EPYC).", "rev-vdW-DF2 single point on a slab in our DFT code, with a search for lower electronic states, 3 runs (72 to 88 atoms): 25 to 449 s each on 16 vCPUs (AMD EPYC).", "r²SCAN+rVV10 single point on a slab in our DFT code, with a search for lower electronic states, 2 runs (72 to 88 atoms): 122 to 369 s each on 16 vCPUs (AMD EPYC, Intel Xeon).", "optB88-vdW single point on a slab in our DFT code, with a search for lower electronic states, 2 runs (72 to 88 atoms): 38 to 51 s each on 16 vCPUs (AMD EPYC).", "RPBE single point on a slab in our DFT code, with a search for lower electronic states, 2 runs (72 to 88 atoms): 29 to 56 s each on 16 vCPUs (AMD EPYC).", "searches for saddles and their ends with a learned potential, and not DFT (88 atoms): 26 s on one shared H100.", "rev-vdW-DF2 force constants of an adsorbate by finite differences in our DFT code, 3 runs (88 atoms): 585 to 731 s each on 16 vCPUs (AMD EPYC)."]}